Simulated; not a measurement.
{"formula": "C9H7CrO3", "space_group": "P-1", "property": "refractive index and optical absorption", "method": {"name": "r²SCAN+rVV10 by independent particles, moved to HSE06's gap, without excitons, local fields, phonons or spin–orbit coupling", "program": "dft", "known_error": "In our tests on three crystals of molecules or rare-gas atoms the refractive index was 6 to 9% too high, partly because their relaxed cells are denser than the measured ones."}, "notes": ["The onsets rest on HSE06's gap, which is too narrow in such crystals, and leave out excitons, which lower a real edge and so take back much of that error, or reverse it. In our two tests, that gap lay 0.3 and 0.4 eV above the measured edge of absorption.", "Coordinates of k are in the reciprocal axes of the conventional cell.", "The remaining notes are on the crystal's structure and ground state.", "In a crystal of molecules, the gap in r²SCAN+rVV10 was typically 35 to 45% narrower than by G₀W₀ in our tests."], "caution": "Some of these results are doubtful; see the notes after them.", "values": {"refractive_index_at_long_wavelengths": 1.95, "electronic_permittivity": 3.82, "refractive_index_at_589_nm": 2.07, "refractive_index_at_589_nm_by_polarisation": {"at 22° from a": 1.99, "at 46° from b": 2.03, "at 34° from c": 2.19}, "birefringence_at_long_wavelengths": 0.085, "birefringence_at_589_nm": 0.198, "abbe_number": 8.3, "onset_of_direct_absorption_at_1_per_μm_eV": 3.05, "onset_above_band_gap_eV": 0.04, "onset_of_direct_absorption_at_10_per_μm_eV": 3.06, "direct_absorption_at_589_nm_per_μm": 0, "efficiency_of_an_ideal_solar_cell_0.5_μm_thick_by_direct_absorption_percent": 2.9}, "structure": {"cell": {"a": 7.431, "b": 7.645, "c": 8.235, "alpha": 79.33, "beta": 81.12, "gamma": 63.76}, "sites": [["Cr", "2i", 0.0727, 0.3761, 0.1745], ["H", "2i", 0.021, 0.7631, 0.4845], ["H", "2i", 0.1984, 0.7338, 0.9702], ["H", "2i", 0.1905, 0.0055, 0.0453], ["H", "2i", 0.328, 0.5863, 0.6817], ["H", "2i", 0.3674, 0.7879, 0.3864], ["H", "2i", 0.3591, 0.9745, 0.4891], ["H", "2i", 0.4764, 0.9452, 0.285], ["C", "2i", 0.0177, 0.7881, 0.6098], ["C", "2i", 0.0711, 0.364, 0.797], ["C", "2i", 0.0945, 0.0881, 0.1427], ["C", "2i", 0.1103, 0.7743, 0.8657], ["C", "2i", 0.1528, 0.0757, 0.3024], ["C", "2i", 0.1793, 0.6956, 0.7134], ["C", "2i", 0.2264, 0.4035, 0.3095], ["C", "2i", 0.2981, 0.3443, 0.0325], ["C", "2i", 0.3499, 0.9397, 0.3691], ["O", "2i", 0.1546, 0.2059, 0.7611], ["O", "2i", 0.3233, 0.424, 0.3956], ["O", "2i", 0.4522, 0.3121, 0.9571]], "relaxed_in": "r²SCAN+rVV10", "starting_structure": "a measured one from the Crystallography Open Database"}, "ground_state": {"method": "r²SCAN+rVV10", "program": "dft", "energy_above_hull_meV_per_atom": 343, "magnetic_order": "none"}, "notes_on_the_results": {"notes": ["Every transition is moved up by 0.85 eV, which makes the least direct gap 3.05 eV, as in HSE06. The band gap in HSE06 is 3.01 eV, and without phonons nothing is absorbed between the two.", "The transition across r²SCAN+rVV10's least direct gap, at the zone-boundary point k = (0.5, 0, 0.5), is weak: its Kane energy 2|p|²/m is 0.05 eV, as a mean over polarisations. The first transition at that point whose mean Kane energy is 1 eV or more lies 2.46 eV higher. But absorption is strong just above that gap, so the transition across the least direct gap doesn't describe the edge.", "Some polarisation reaches 1 per μm at 3.05 eV, but from 3.66 to 4.33 eV none does, and only at 4.42 eV do they all. The first polarisation lies at 39° from c and the last at 28° from c, 38° apart. In between, the strongest absorption falls back to 0.00 per μm, at 3.85 eV.", "Up to 10 eV, the mean ε₂, smoothed by 0.1 eV, has 5 peaks, of which the lowest in energy and the most prominent are 5.3 at 3.3 eV, 2.1 at 4.5 eV, 5.2 at 5.6 eV and 3.0 at 7.2 eV.", "Sunlight (AM1.5G) offers 1.8 mA/cm² above the band gap of 3.01 eV, of which a film 500 nm thick on a mirror, with no reflection at its front, absorbs 1.2. With only the radiative loss of a perfect absorber with that gap, a film's efficiency would be 2.9%.", "A weaker band lies below the main absorption, and the onset at 1 per μm may be either's.", "The remaining notes are on the crystal's structure and ground state.", "Its volume ends 7% smaller than in the measured structure from which it began. The calculation leaves out thermal and zero-point expansion."]}, "run_times": {"this_property": ["HSE06 single point with band energies (40 atoms, 3×3×3 k-mesh, bands at 9 k-points): 38 s on 16 vCPUs (AMD EPYC).", "r²SCAN+rVV10 single point with independent-particle optics (40 atoms, 48 k-points, 184 bands, k·p interpolation between the k-points): 35 s on 16 vCPUs (AMD EPYC).", "r²SCAN+rVV10 single point with independent-particle optics (40 atoms, 48 k-points, 1 k-point for the optics, 63 empty bands): 25 s on 16 vCPUs (AMD EPYC).", "Together these used 26 vCPU-minutes."]}}